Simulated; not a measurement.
{"formula": "La3MnIn3Ge2", "space_group": "P-62m", "property": "magnetocrystalline anisotropy and orbital moments", "method": {"name": "r²SCAN with spin–orbit coupling, in the projected form, by second variation, summed by tetrahedra", "program": "dft", "known_error": "On 20 ferromagnetic metals in our tests, given their measured structures and orders, it had the measured easy direction for 16 and the anisotropy constant within a factor of two for 10, but another order can reverse its sign. r²SCAN has no unique form for spins that can tilt. On 60 random magnets with small cells, in the DFT code but with smearing, older PAW data and coarser k-meshes, the spin–orbit part in its multicollinear form, which we trust less, differed from the projected form's by a median of 21%, and had the other sign for 6. In the projected form, second variation came within 10% of self-consistent runs for 56 of the 58 of those that had both."}, "notes": ["The anisotropy is for 0 K, and includes the dipolar energy. We haven't tested the orbital moments against measurements.", "The remaining notes are on the crystal's structure and ground state.", "r²SCAN can give a metal moments that are too large, or that the real one lacks, and can choose the wrong order."], "values": {"anisotropy_constant_MJ_per_m3": 0.34, "anisotropy_energy_meV_per_magnetic_atom": 0.49, "easy_axis": "c", "direction_is_clear_of_the_k_point_error": true, "orbital_moments_μB": {"spins along c": {"La": -0.005, "Mn": -0.006}, "spins along a": {"La": 0.0, "Mn": 0.006}}}, "structure": {"cell": {"a": 7.649, "c": 4.473}, "sites": [["La", "3f", 0.4093, 0, 0], ["Mn", "1a", 0, 0, 0], ["In", "3g", 0.7586, 0, 0.5], ["Ge", "2d", "1/3", "2/3", 0.5]], "relaxed_in": "r²SCAN", "starting_structure": "a calculated one from the Alexandria database"}, "ground_state": {"method": "r²SCAN", "program": "dft", "energy_above_hull_meV_per_atom": 24, "magnetic_order": "antiferromagnetic"}, "notes_on_the_results": {"notes": ["In the calculated order, spins are opposed in all of the Mn–Mn pairs at 4.47 Å. The real crystal's pattern can be another.", "Spin–orbit coupling is added to the collinear state by second variation. In r²SCAN the spin moments within atomic spheres are Mn ±3.94 μB.", "The easy axis is c. Spins at right angles to it, along a, cost 0.49 meV per magnetic atom more, so K = 0.344 MJ/m³, to within about 0.011 from the k-points and how they are summed.", "In meV per magnetic atom, the energy along a less that along c is made of +0.52 from spin–orbit coupling in second variation with smearing, +0.00 from removing the smearing and −0.03 from the dipolar fields between the atoms (without a sample's shape). Half the change in each element's spin–orbit energy is La +0.08, Mn +0.13, In +0.30, Ge +0.01. That splits what two elements cause together equally between them, and would add up to the first part if second order were exact.", "Orbital moments are means over a site's atoms, projected on orthogonalised (Löwdin) atomic orbitals, in second variation, and positive where parallel to the atom's spin.", "The dipolar part is summed over the spin density of the run without spin–orbit coupling. It leaves out each atom's field on itself, taking an atom to be all the points that lie nearest to it.", "In its projected form, r²SCAN sees the spin density only along the direction that is being tested, so a tilt of the spins away from that direction has no exchange field.", "The finest k-mesh has 1,000 points. The directions' energies are summed on it by tetrahedra, which have no smearing but converge more slowly with the k-mesh. The density, the spin and orbital moments and the elements' shares have a Gaussian smearing of 0.1 eV. The PAW data and the cutoff, of 528 eV, are the defaults of the DFT code."]}, "run_times": {"this_property": ["r²SCAN single point (18 atoms, 5×5×5 k-mesh, spin-polarised): 29 s on 8 vCPUs (Intel Xeon).", "NumPy and SciPy, dipolar sum over the spin density: 10 s on 8 vCPUs (Intel Xeon).", "r²SCAN single point with force-theorem magnetic anisotropy, continued from the converged state (18 atoms, 5×5×5 k-mesh, 10×10×10 k-mesh for the non-self-consistent bands, spin-polarised): 7.2 min on 8 vCPUs (Intel Xeon).", "Together these used 63 vCPU-minutes."]}}